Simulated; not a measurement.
{"formula": "SrS2", "space_group": "I4/mcm", "property": "point defect", "of": {"defect": "N on S's site"}, "method": {"name": "HSE06 supercell at one k-point, with the atoms held where r²SCAN left them after a search in PBEsol, and corrected for its size", "program": "VASP 6.6.1, with our DFT code for the band gap and the permittivities, and pydefect 0.10.1 for the correction"}, "notes": ["Charges from +1 to −1 were calculated, in a supercell of 48 atoms whose images lie 11.6 Å apart. There, at one mean-value k-point, away from Γ, VASP relaxed eleven defect structures with PBEsol, and then, with r²SCAN, the best at each charge that the defect held. A relaxation stops, often at its first step in the second functional, once it is predicted to gain under 4 meV more in the first or 8 meV in the second, and that gain is counted. One that runs out of steps may have up to 50 meV left. The size correction (after Kumagai and Oba) uses a static permittivity of 9.2 to 9.5 by axis.", "Each charge's spin was chosen at a k-point that splits degenerate levels, and in PBEsol unless another came close there, so a higher one may be the true one. Only the nearest neighbours are listed, so longer bonds may be left out.", "The remaining notes are on the crystal's structure and ground state.", "The measured crystal that matches it was made under high pressure, and may be only metastable at normal pressure.", "The gap in r²SCAN is typically 20 to 30% too narrow, by our tests."], "caution": "Some of these results are doubtful; see the notes after them.", "values": {"host_band_gap_eV": 2.35, "stable_charges": [1, 0, -1], "transition_levels": [{"charges": "+1/0", "above_valence_band_eV": 0.46, "below_conduction_band_eV": 1.89}, {"charges": "0/-1", "above_valence_band_eV": 1.1, "below_conduction_band_eV": 1.25}]}, "structure": {"cell": {"a": 6.128, "c": 7.683}, "sites": [["Sr", "4a", 0, 0, 0.25], ["S", "8h", 0.1218, 0.6218, 0]], "relaxed_in": "r²SCAN", "starting_structure": "a measured one from the Crystallography Open Database"}, "ground_state": {"method": "r²SCAN", "program": "our DFT code", "energy_above_hull_meV_per_atom": 22, "magnetic_order": "none"}, "notes_on_the_results": {"notes": ["VASP then ran HSE06 on three of the defect's structures and on the perfect cell, with the atoms held. Those are the states that were stable in r²SCAN or might become so, and the hybrid hasn't tested any other charge. The valence-band top is the perfect cell's highest level, moved by r²SCAN's step from its k-point to the true top, and the gap of 2.4 eV is HSE06's by our DFT code.", "As the Fermi level rises through the gap, the defect's charge goes from +1 to 0, then −1. (+1/0) lies 0.46 eV above the valence-band top and 1.89 eV below the conduction-band bottom. (0/−1) lies 1.10 eV above the valence-band top and 1.25 eV below the conduction-band bottom.", "Counting from the valence-band top, the study from r²SCAN's energies, in the same gap, has (+1/0) at 0.44 eV; (0/−1) at 1.05 eV.", "At a charge of −1, it has 1 S at 1.77 Å, where S had 1 S at 2.11 Å, and lies 0.3 Å off the site. At a charge of 0, with one unpaired electron and 66% of the atoms' spin on one N, it has 1 S at 1.67 Å, where S had 1 S at 2.11 Å. At a charge of +1, with two unpaired electrons and 91% of the atoms' spin on one N and one S, it has 1 S at 1.58 Å, where S had 1 S at 2.11 Å.", "At a charge of +1, HSE06 leaves a force of 0.9 eV/Å, net of any in the perfect cell, on an atom, so that state might gain up to some tenths of an eV by relaxing.", "The remaining notes are on the crystal's structure and ground state.", "Only estimates put some other structures of this formula higher, so one may still be lower. They rest partly on a stored DFT result in ABINIT's r²SCAN, shifted by a fit to the scale of our DFT code's r²SCAN, and partly on a structure that a learned potential relaxed, and DFT didn't."], "on_the_method": {"known_error": "Only two deep acceptors' levels were checked, which were 0.06 and 0.13 eV deeper than measured."}}, "run_times": {"this_property": ["Our DFT code, r²SCAN single point (6 atoms, 75 k-points): 6 s on 4 vCPUs (Intel Xeon Platinum 8259CL).", "Our DFT code, HSE06 single point with band energies (6 atoms, 75 k-points, bands at 4 k-points): 20 s on 16 vCPUs (Intel Xeon).", "Our DFT code, r²SCAN single point with band energies (6 atoms, 5×5×5 k-mesh, bands at 4 k-points): 7 s on 4 vCPUs (Intel Xeon).", "Our DFT code, r²SCAN DFPT Γ-point phonons, permittivity and Born charges with their ground state (6 atoms, 5×5×5 k-mesh, further k-points of its own for the field's response): 10 s on 16 vCPUs (AMD EPYC).", "pydefect, finite-size charge corrections, 12 runs: 2 to 4 s each on 4 vCPUs (AMD EPYC), summing to 29 s.", "Its runs, timed or not, include those on the perfect crystal, and the semilocal search for the defect's structures."]}}